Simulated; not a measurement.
{"formula": "HfTi3In3", "space_group": "P6_3/m", "property": "Bader charges", "method": {"name": "r²SCAN, with Bader's analysis of the density", "program": "our DFT code", "known_error": "In our tests on over 100 crystals, our DFT code's and VASP's mean charges of an element differed by 0.01 e in the median, and by about 0.3 e at most, in perchlorates, where our DFT code's match a calculation with all the electrons."}, "notes": ["A Bader charge is not an oxidation state: in a salt it's usually smaller, and in an alloy it also counts how the atoms share the space.", "Our own script averages the atoms' charges, and gives any maximum of the density on a bond between two like atoms of a non-metal or metalloid to those atoms.", "Electrons between the atoms, as in an electride, count as an atom's unless the density has a maximum there.", "The values leave out spin–orbit coupling.", "The remaining notes are on the crystal's structure and ground state.", "r²SCAN can give a metal moments that are too large, or that the real one lacks, and can choose the wrong order."], "caution": "The crystal's structure or ground state is in some doubt; see the notes after the results.", "values": {"mean_charges_e": {"Hf": 0.85, "Ti": 0.59, "In": -0.88}, "mean_basin_volumes_Å3": {"Hf": 19.0, "Ti": 15.2, "In": 24.7}}, "structure": {"cell": {"a": 8.147, "c": 4.827}, "sites": [["Hf", "2c", "1/3", "2/3", 0.25], ["Ti", "6h", 0.0224, 0.2203, 0.25], ["In", "6h", 0.4515, 0.3708, 0.25]], "relaxed_in": "r²SCAN", "starting_structure": "a calculated one from the Alexandria database"}, "ground_state": {"method": "r²SCAN", "program": "our DFT code", "energy_above_hull_meV_per_atom": 90, "magnetic_order": "antiferromagnetic"}, "notes_on_the_results": {"notes": ["The remaining notes are on the crystal's structure and ground state.", "In its magnetic order, a distortion shifts atoms by up to 0.02 Å, which is averaged out in the structure that is given."]}, "run_times": {"this_property": ["Our DFT code, r²SCAN single point with Bader charges (28 atoms, 180 k-points, spin-polarised): 6.3 min on 16 vCPUs (Intel Xeon)."]}}